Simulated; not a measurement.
{"formula": "Mg2NiPdAs2", "space_group": "Ibam", "property": "band gap", "method": {"name": "HSE06, without phonons or spin–orbit coupling", "program": "dft", "known_error": "In our tests HSE06 closed several narrow gaps, of up to 0.3 eV, and an optical one of 0.75 eV. A zero can also be false where the real crystal has a lower symmetry."}, "values": {"band_gap_eV": 0.0}, "structure": {"cell": {"a": 5.756, "b": 12.09, "c": 5.729}, "sites": [["Mg", "8j", 0.2378, 0.3444, 0], ["Ni", "4a", 0, 0, 0.25], ["Pd", "4b", 0.5, 0, 0.25], ["As", "8j", 0.2176, 0.1239, 0]], "relaxed_in": "r²SCAN", "starting_structure": "a calculated one from the Alexandria database"}, "ground_state": {"method": "r²SCAN", "program": "dft", "energy_above_hull_meV_per_atom": 58, "band_gap_eV": 0.0, "magnetic_order": "none"}, "run_times": {"this_property": ["HSE06 single point with band energies (12 atoms, 75 k-points, bands at 13 k-points): 30 s on 16 vCPUs (AMD EPYC)."]}}